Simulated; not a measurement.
{"formula": "Sr4P2IBr", "space_group": "R-3m", "property": "band gap", "method": {"name": "HSE06, without phonons or spin–orbit coupling, but for the values that name the coupling", "program": "dft", "known_error": "In our tests on 150 semiconductors to which it gave 1 to 4 eV, HSE06 missed the measured gap by 0.3 eV on average, and was up to about 1 eV too narrow in ionic ones."}, "notes": ["The change that spin–orbit coupling makes to the gap is from HSE06 made self-consistent with it.", "Coordinates of k are in the reciprocal axes of the conventional cell."], "values": {"band_gap_eV": 2.25, "gap_type": "indirect", "valence_top_at": "Γ", "conduction_bottom_at": "zone-boundary point k = (0, 0.5, 1)", "least_direct_gap_eV": 2.37, "least_direct_gap_at": "zone-boundary point k = (0, 0.5, 1)", "band_gap_with_spin_orbit_eV": 2.21, "least_direct_gap_with_spin_orbit_eV": 2.37}, "structure": {"cell": {"a": 4.477, "c": 45.223}, "sites": [["Sr", "6c", 0, 0, 0.12], ["Sr", "6c", 0, 0, 0.3858], ["P", "6c", 0, 0, 0.2471], ["I", "3a", 0, 0, 0], ["Br", "3b", 0, 0, 0.5]], "relaxed_in": "r²SCAN+rVV10", "starting_structure": "a calculated one, made by putting other elements into a structure from the Materials Project or the Crystallography Open Database and relaxing it with the learned potential PET-OMat"}, "ground_state": {"method": "r²SCAN+rVV10", "program": "dft", "energy_above_hull_meV_per_atom": 1, "band_gap_eV": 1.8, "band_gap_with_spin_orbit_eV": 1.77, "magnetic_order": "none"}, "run_times": {"this_property": ["HSE06 single point with band energies (8 atoms, 49 k-points, bands at 3 k-points): 18 s on 16 vCPUs (Intel Xeon).", "HSE06 single point (8 atoms, 16 k-points): 7 s on 16 vCPUs (Intel Xeon).", "HSE06+SOC single point (8 atoms, 16 k-points): 32 s on 16 vCPUs (Intel Xeon).", "Together these used 15 vCPU-minutes."]}}